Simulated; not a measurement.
{"formula": "SrLaAuSe2S", "space_group": "Cmcm", "property": "point defect", "of": {"defect": "S vacancy"}, "method": {"name": "DD-RSH-CAM supercell at one k-point, with the atoms held where r²SCAN+rVV10 left them after a search in PBEsol, and corrected for its size", "program": "VASP 6.6.1, with our DFT code for the band gap and the permittivities, our DFT code for the step to the valence-band top, and pydefect 0.10.1 for the correction", "known_error": "Seven anion vacancies' levels were 0.2 eV from measured ones on average. Any check of this hybrid's levels against measurement, here or in the notes, used r²SCAN's step from the supercell's highest filled level to the valence-band top. None was repeated with the hybrid's own step, which is used here. That step is calculated in our DFT code, and is taken to be the same in VASP."}, "notes": ["Charges from +2 to −2 were calculated, in a supercell of 60 atoms whose images lie 10.7 Å apart. There, at one mean-value k-point, away from Γ, VASP relaxed eleven defect structures with PBEsol, and then, with r²SCAN+rVV10, the best at each charge that the defect held. A relaxation stops, often at its first step in the second functional, once it is predicted to gain under 4 meV more in the first or 8 meV in the second, and that gain is counted. One that runs out of steps may have up to 50 meV left. The size correction (after Kumagai and Oba) uses a static permittivity taken as 14 to 25 by axis. In our DFT code's perturbation theory with r²SCAN a polar vibration is too near zero in frequency to fix the permittivity, and that vibration is taken as real and very soft.", "The remaining notes are on the crystal's structure and ground state.", "The gap in r²SCAN+rVV10 is typically 20 to 30% too narrow, by our tests."], "structure": {"cell": {"a": 4.209, "b": 13.619, "c": 10.739}, "sites": [["Sr", "4c", 0, 0.2572, 0.25], ["La", "4a", 0, 0, 0], ["Au", "4c", 0, 0.5266, 0.25], ["Se", "8f", 0, 0.3492, 0.5653], ["S", "4c", 0, 0.9156, 0.25]], "relaxed_in": "r²SCAN+rVV10", "starting_structure": "a calculated one from the Open Quantum Materials Database"}, "values": {"host_band_gap_eV": 2.34, "stable_charges": [2, 0, -2], "further_charges_may_be_stable": true, "transition_levels": [{"charges": "+2/0", "above_valence_band_eV": 0.66, "below_conduction_band_eV": 1.68}, {"charges": "0/-2", "above_valence_band_eV": 2.2, "below_conduction_band_eV": 0.14}]}, "ground_state": {"method": "r²SCAN+rVV10", "program": "our DFT code", "energy_above_hull_meV_per_atom": 78, "magnetic_order": "none"}, "notes_on_the_results": {"notes": ["VASP then ran DD-RSH-CAM on five of the defect's structures and on the perfect cell, with the atoms held. Those are the states that were stable in r²SCAN or might become so, and the hybrid hasn't tested any other charge. The valence-band top is the perfect cell's highest level, moved by DD-RSH-CAM's own step from its k-point to the true top, and the gap of 2.3 eV is DD-RSH-CAM's by our DFT code. These values leave out spin–orbit coupling, which narrows the ground state's gap by 0.05 eV. The step from the perfect cell's highest filled level to the valence-band top is 0.25 eV, by two DD-RSH-CAM runs in our DFT code on r²SCAN+rVV10's structures: the perfect supercell at its one k-point, and the crystal's own cell on a k-mesh. Having only one k-point shifts that level, usually downwards through the exact exchange, and counting the step from it cancels that error. DD-RSH-CAM's share of exact exchange falls from 100% at short range to 14% at long range, which is the inverse of the crystal's electronic permittivity, and is half way between at 0.4 Å. Where a band edge is made of d levels whose shell isn't full, DD-RSH-CAM's gap can be far too wide: by 1 to 3 eV in the monoxides from MnO to NiO (Liu et al., 2020, J. Phys.: Condens. Matter 32, 015502). In our tests it is 0.7 eV too wide in TiO₂, whose shell is empty, and in LiCoO₂, whose cobalt has no moment, it is 6.5 eV where HSE06 gives 4.2.", "As the Fermi level rises through the gap, the defect's charge goes from +2 to 0, then −2. (+2/0) lies 0.66 eV above the valence-band top and 1.68 eV below the conduction-band bottom. It takes more than one electron at once (negative U), and there the charge +1 lies 0.30 eV higher. (0/−2) lies 2.20 eV above the valence-band top and 0.14 eV below the conduction-band bottom. It takes more than one electron at once, but there the charge −1 lies 0.05 eV higher, so near that a negative U isn't shown.", "Counting from the valence-band top, the study from r²SCAN+rVV10's energies, in HSE06's gap of 2.1 eV, has (+2/0) at 0.40 eV; (0/−2) at 1.81 eV. That puts (+2/0) 1.69 eV and (0/−2) 0.28 eV below HSE06's conduction-band bottom.", "At a charge of +2, its 2 nearest Au (at first 2.59 Å away) move about 0.35 Å outwards, its 2 nearest La (at first 2.92 Å away) move about 0.15 Å outwards, and its 2 nearest Sr (at first 3.01 Å away) move about 0.2 Å outwards. At a charge of 0, its 2 nearest Au (at first 2.59 Å away) move about 0.75 Å inwards, its 2 nearest La (at first 2.92 Å away) move about 0.15 Å outwards, and its 2 nearest Sr (at first 3.01 Å away) move by under 0.05 Å on average. At a charge of −2, its 2 nearest Au (at first 2.59 Å away) move about 0.65 Å inwards, its 2 nearest La (at first 2.92 Å away) move about 0.1 Å inwards, and its 2 nearest Sr (at first 3.01 Å away) move about 0.05 Å inwards.", "Much of the conduction-band bottom lies on La, whose 4f levels r²SCAN+rVV10 misplaces, so the defect's levels are less sure than usual. That near the conduction-band bottom, and at so high a charge, (0/−2) may not lie in the gap at all, given the error of the correction for the cell's size."]}, "run_times": {"this_property": ["Our DFT code, r²SCAN DFPT permittivity and Born charges with their ground state (12 atoms, 81 k-points, further k-points of its own for the field's response): 72 s on 16 vCPUs (AMD EPYC).", "Our DFT code, RPA@r²SCAN dielectric matrix at one q-point with its ground state (12 atoms, 3 k-points, 1,284 empty bands, 150 eV screening cutoff): 48 s on 16 vCPUs (Intel Xeon).", "Our DFT code, DD-RSH-CAM single point (12 atoms, 48 k-points): 2.1 min on 16 vCPUs (Intel Xeon).", "Our DFT code, DD-RSH-CAM's screened stand-in single point with band energies (12 atoms, 48 k-points, bands at 1 k-point): 2.1 min on 16 vCPUs (Intel Xeon).", "Our DFT code, r²SCAN single point, 2 runs (12 atoms): 16 s (48 k-points) and 19 s (144 k-points) on 4 vCPUs (AMD EPYC).", "Our DFT code, r²SCAN single point with band energies, 2 runs (12 atoms, 48 k-points): 15 s (bands at 4 k-points) and 30 s (bands at 52 k-points) on 4 vCPUs (AMD EPYC).", "Our DFT code, HSE06 single point with band energies (12 atoms, 48 k-points, bands at 1 k-point): 2.7 min on 16 vCPUs (Intel Xeon).", "Our DFT code, r²SCAN single point with band energies (12 atoms, 96 k-points, bands at 4 k-points): 25 s on 4 vCPUs (Intel Xeon).", "Our DFT code, r²SCAN DFPT Γ-point phonons, permittivity and Born charges with their ground state (12 atoms, 81 k-points, further k-points of its own for the field's response): 54 s on 16 vCPUs (AMD EPYC).", "Our DFT code, r²SCAN DFPT Γ-point phonons with their ground state (12 atoms, 192 k-points): 2.1 min on 16 vCPUs (Intel Xeon).", "pydefect, finite-size charge corrections, 17 runs: 2 to 3 s each on 4 vCPUs (AMD EPYC), summing to 44 s.", "Our DFT code, DD-RSH-CAM single point of the perfect supercell for the step to the valence-band top (60 atoms, 1 k-point): 33 s on 16 vCPUs (Intel Xeon).", "Our DFT code, DD-RSH-CAM single point with band edges for the step to the valence-band top (12 atoms, 72 k-points): 32 s on 16 vCPUs (Intel Xeon).", "Its runs, timed or not, include those on the perfect crystal, and the semilocal search for the defect's structures."]}}